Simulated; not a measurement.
{"formula": "TlHg6Se4Br5", "space_group": "I4/m", "property": "band gap", "method": {"name": "HSE06, without phonons or spin–orbit coupling, but for the values that name the coupling", "program": "dft", "known_error": "In our tests on 150 semiconductors to which it gave 1 to 4 eV, HSE06 missed the measured gap by 0.3 eV on average, and was up to about 1 eV too narrow in ionic ones."}, "notes": ["The change that spin–orbit coupling makes to the gap is from HSE06 made self-consistent with it.", "In our tests on five halides of Tl or Pb, HSE06's gap with the coupling was 0.4 to 1.0 eV narrower than the measured one.", "Coordinates of k are in the reciprocal axes of the conventional cell."], "structure": {"cell": {"a": 14.535, "c": 8.727}, "sites": [["Tl", "4d", 0, 0.5, 0.25], ["Hg", "8h", 0.1385, 0.2386, 0], ["Hg", "16i", 0.0396, 0.8229, 0.2667], ["Se", "16i", 0.1319, 0.2068, 0.2843], ["Br", "2a", 0, 0, 0], ["Br", "2b", 0, 0, 0.5], ["Br", "8h", 0.0662, 0.6873, 0], ["Br", "8h", 0.1653, 0.4342, 0]], "relaxed_in": "r²SCAN+rVV10", "starting_structure": "a calculated one from the Materials Project"}, "values": {"band_gap_eV": 2.61, "gap_type": "indirect", "valence_top_at": "zone-boundary point k = (0.5, 0.5, 0)", "conduction_bottom_at": "Γ", "least_direct_gap_eV": 2.78, "least_direct_gap_at": "Γ", "band_gap_with_spin_orbit_eV": 2.56, "least_direct_gap_with_spin_orbit_eV": 2.73}, "ground_state": {"method": "r²SCAN+rVV10", "program": "dft", "energy_above_hull_meV_per_atom": 1, "band_gap_eV": 2.03, "band_gap_with_spin_orbit_eV": 1.98, "magnetic_order": "none"}, "run_times": {"this_property": ["HSE06 single point with band energies (32 atoms, 2×2×2 k-mesh, bands at 1 k-point): 22 s on 32 vCPUs (AMD EPYC).", "HSE06 single point (32 atoms, 2×2×2 k-mesh): 24 s on 32 vCPUs (AMD EPYC).", "HSE06+SOC single point (32 atoms, 2×2×2 k-mesh): 4.4 min on 32 vCPUs (Intel Xeon).", "Together these used 2.8 vCPU-hours."]}}